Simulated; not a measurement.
{"formula": "C4H8AsOPS2", "space_group": "P-1", "property": "band gap under pressure", "method": {"name": "r²SCAN+rVV10, from cells of slightly less and more volume with the shape and atoms relaxed, at 0 K", "program": "dft", "known_error": "In our tests of r²SCAN on nine mostly stiff crystals without moments, the gap's dE/d ln V was on average 1.0 eV from the measured one and its dE/dP 7 meV per GPa, though a soft crystal's error per GPa can be many times that."}, "notes": ["Its molecules, chains or layers are only weakly bound to one another, so the modulus, and any slope per GPa, is rough.", "The remaining notes are on the crystal's structure and ground state.", "In a crystal of molecules, the gap in r²SCAN+rVV10 was typically 35 to 45% narrower than by G₀W₀ in our tests."], "structure": {"cell": {"a": 6.475, "b": 6.742, "c": 10.326, "alpha": 72.2, "beta": 78.77, "gamma": 63.04}, "sites": [["C", "2i", 0.024, 0.3492, 0.3647], ["C", "2i", 0.1772, 0.2112, 0.8421], ["C", "2i", 0.1843, 0.6707, 0.5453], ["C", "2i", 0.4255, 0.1296, 0.7814], ["H", "2i", 0.0907, 0.4477, 0.3977], ["H", "2i", 0.0755, 0.1581, 0.798], ["H", "2i", 0.1316, 0.7822, 0.4443], ["H", "2i", 0.1662, 0.1787, 0.3685], ["H", "2i", 0.1726, 0.1404, 0.9526], ["H", "2i", 0.317, 0.5047, 0.5311], ["H", "2i", 0.4342, 0.168, 0.6703], ["H", "2i", 0.5203, 0.9443, 0.8213], ["As", "2i", 0.3324, 0.6084, 0.8378], ["P", "2i", 0.0294, 0.5209, 0.8154], ["O", "2i", 0.1907, 0.3947, 0.0971], ["S", "2i", 0.3161, 0.8048, 0.6135], ["S", "2i", 0.407, 0.7516, 0.1667]], "relaxed_in": "r²SCAN+rVV10", "starting_structure": "a measured one from the Crystallography Open Database"}, "values": {"gap_slope_with_pressure_meV_per_GPa": -123, "gap_slope_with_log_volume_eV": 1.8, "least_direct_gap_slope_with_log_volume_eV": 1.58, "hydrostatic_bulk_modulus_GPa": 14.6}, "ground_state": {"method": "r²SCAN+rVV10", "program": "dft", "energy_above_hull_meV_per_atom": 98, "band_gap_eV": 3.32, "magnetic_order": "none"}, "notes_on_the_results": {"notes": ["With 2% less and more volume (steps of 0.02 in ln V), and the shape and atoms relaxed, the pressure changes by +0.31 and −0.27 GPa, which is a bulk modulus of 14.6 GPa. Each 1% of volume changes a by 0.32%, b by 0.38% and c by 0.38%, and the angles too.", "The r²SCAN+rVV10 gap changes by −37 meV when squeezed and by +35 meV when stretched, so dE/d ln V is 1.80 eV and dE/dP is −123.4 meV per GPa.", "The least direct gap changes by −33 meV when squeezed and by +30 meV when stretched, so its dE/d ln V is 1.58 eV and its dE/dP is −108.2 meV per GPa."]}, "run_times": {"this_property": ["r²SCAN+rVV10 relaxation in a fixed cell, 11 runs (34 atoms, 120 k-points): from 14 s (1 step) to 52 s (7 steps) on 16 vCPUs, summing to 6.2 min.", "r²SCAN+rVV10 single point with band energies, 3 runs (34 atoms, bands at 99 k-points): from 11 s (24 k-points) to 21 s (32 k-points) on 16 vCPUs, summing to 46 s.", "Together these used 1.9 vCPU-hours."]}}